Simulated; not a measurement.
{"series": "A free film of wurtzite (P6₃mc) GaN with (10-10) faces, 6 layers of cations thick, in a 2×1 cell, at its crystal's own lattice, with both faces ended alike", "what_changes": "the ending", "about": "These values are gathered from the members' own records, and the series may have further members that aren't given here. A pair of members is compared in the methods that have both. The methods disagree on it if two put it in opposite orders, each by more than any stated margin, and it's otherwise too close to tell if one is within that margin. Signs are counted likewise. A percentage is null where the mean size is within the margin. Agreement between methods doesn't show that they're right.", "quantities": [{"quantity": "the film's gap, in eV", "methods_and_checks": [{"for": ["bare"], "about": "Single points, in VASP unless another code is named, on r²SCAN+rVV10 structures that the learned potential PET-MAD searched, at 0 K with static nuclei. One-shot HSE06 is HSE06's energy and levels on r²SCAN+rVV10's orbitals, without self-consistency. The crystals' ionisation energies in HSE06, one-shot or self-consistent, against 9 from photoemission on oxides and GaN: 7% off on average (our mark is 10%), and 3 are too large in size; the changes between them are 71% off (mark 50%), and 24 of 27 go the right way. This missed our marks. A search with twice the effort, from another seed, found a lower form, by over 0.02 J/m², in 0 of 40 bare films that keep their phase. The largest gain was 0.00 J/m², or 0% of their mean surface energy. The records give the forms so found, but a film with no such start may have missed as much. One-shot gaps are wider than self-consistent ones by 10% in TiO2, 32% in CeO2, and within 5% of them in our other compounds that had both."}, {"for": ["1 × (H2O taken up) on each face", "2 × (H2O taken up) on each face", "3 × (H2O taken up) on each face", "5 × (H2O taken up) on each face", "2 × (HF taken up) on each face", "3 × (HF taken up) on each face", "2 × (HCl taken up) on each face", "1 × (NH3 taken up) on each face", "2 × (NH3 taken up) on each face"], "about": "Single points, in VASP unless another code is named, on r²SCAN+rVV10 structures that the learned potential PET-MAD searched, at 0 K with static nuclei. One-shot HSE06 is HSE06's energy and levels on r²SCAN+rVV10's orbitals, without self-consistency. The crystals' ionisation energies in HSE06, one-shot or self-consistent, against 9 from photoemission on oxides and GaN: 7% off on average (our mark is 10%), and 3 are too large in size; the changes between them are 71% off (mark 50%), and 24 of 27 go the right way. This missed our marks. A search with twice the effort, from another seed, found a lower form, by over 0.02 J/m², in 3 of 34 films with an ending or moved ions that keep their phase. The largest gain was 0.09 J/m², or 8% of their mean surface energy. The records give the forms so found, but a film with no such start may have missed as much. With hydrogen on the faces, the levels depend on which of several nearly tied arrangements is lowest. In 33 of our first 94 watered films with several forms, those within 0.1 eV of each other differed by over 0.5 eV in the vacuum's step, and by up to 1.9 eV, or 30% of an ionisation energy. One-shot gaps are wider than self-consistent ones by 10% in TiO2, 32% in CeO2, and within 5% of them in our other compounds that had both."}], "members": [{"member": "bare", "r²SCAN+rVV10": 1.97, "one-shot HSE06": 2.87}, {"member": "1 × (H2O taken up) on each face", "r²SCAN+rVV10": 2.06, "one-shot HSE06": 2.94}, {"member": "2 × (H2O taken up) on each face", "note": "It lies on another cut of the crystal than the one that breaks the fewest bonds, on which it ended higher or left its phase. Its cut leaves part of a rumpled layer on each face, so each of its layers here joins parts of two. Like films may lie on either cut, and a difference between them can be mainly due to that. The bare film that its change counts from lies on another cut of the crystal, so that change includes rearranging the film from one cut to the other.", "r²SCAN+rVV10": 2.56, "one-shot HSE06": 3.43}, {"member": "3 × (H2O taken up) on each face", "note": "It lies on another cut of the crystal than the one that breaks the fewest bonds, on which it ended higher or left its phase. Its cut leaves part of a rumpled layer on each face, so each of its layers here joins parts of two. Like films may lie on either cut, and a difference between them can be mainly due to that. The bare film that its change counts from lies on another cut of the crystal, so that change includes rearranging the film from one cut to the other. Some of its molecules are on no cation, and its levels depend on how those are turned, so they aren't compared."}, {"member": "5 × (H2O taken up) on each face", "note": "It lies on another cut of the crystal than the one that breaks the fewest bonds, on which it ended higher or left its phase. Its cut leaves part of a rumpled layer on each face, so each of its layers here joins parts of two. Like films may lie on either cut, and a difference between them can be mainly due to that. The bare film that its change counts from lies on another cut of the crystal, so that change includes rearranging the film from one cut to the other. Some of its molecules are on no cation, and its levels depend on how those are turned, so they aren't compared."}, {"member": "2 × (HF taken up) on each face", "r²SCAN+rVV10": 2.63, "one-shot HSE06": 3.5}, {"member": "3 × (HF taken up) on each face", "note": "Some of its molecules are on no cation, and its levels depend on how those are turned, so they aren't compared."}, {"member": "2 × (HCl taken up) on each face", "r²SCAN+rVV10": 2.05, "one-shot HSE06": 3.03}, {"member": "1 × (NH3 taken up) on each face", "r²SCAN+rVV10": 2.31, "one-shot HSE06": 3.2}, {"member": "2 × (NH3 taken up) on each face", "r²SCAN+rVV10": 2.6, "one-shot HSE06": 3.54}], "agreement": {"margin": 0.05, "one-shot HSE06 against r²SCAN+rVV10": {"on_each_member's_sign": {"agree": 7, "disagree": 0}, "on_each_pair's_order": {"agree": 18, "disagree": 0, "too_close_to_tell": 3}, "mean_difference": 0.904, "mean_absolute_difference_as_percent_of_the_mean_size": 39.1, "mean_absolute_difference_in_changes_between_members_as_percent_of_their_mean_size": 13.7}}}, {"quantity": "the crystal's ionisation energy through the film's faces, as their mean, in eV", "methods_and_checks": [{"for": ["bare"], "about": "Single points, in VASP unless another code is named, on r²SCAN+rVV10 structures that the learned potential PET-MAD searched, at 0 K with static nuclei. One-shot HSE06 is HSE06's energy and levels on r²SCAN+rVV10's orbitals, without self-consistency. The crystals' ionisation energies in HSE06, one-shot or self-consistent, against 9 from photoemission on oxides and GaN: 7% off on average (our mark is 10%), and 3 are too large in size; the changes between them are 71% off (mark 50%), and 24 of 27 go the right way. This missed our marks. A search with twice the effort, from another seed, found a lower form, by over 0.02 J/m², in 0 of 40 bare films that keep their phase. The largest gain was 0.00 J/m², or 0% of their mean surface energy. The records give the forms so found, but a film with no such start may have missed as much. One-shot gaps are wider than self-consistent ones by 10% in TiO2, 32% in CeO2, and within 5% of them in our other compounds that had both."}, {"for": ["1 × (H2O taken up) on each face", "2 × (H2O taken up) on each face", "3 × (H2O taken up) on each face", "5 × (H2O taken up) on each face", "2 × (HF taken up) on each face", "3 × (HF taken up) on each face", "2 × (HCl taken up) on each face", "1 × (NH3 taken up) on each face", "2 × (NH3 taken up) on each face"], "about": "Single points, in VASP unless another code is named, on r²SCAN+rVV10 structures that the learned potential PET-MAD searched, at 0 K with static nuclei. One-shot HSE06 is HSE06's energy and levels on r²SCAN+rVV10's orbitals, without self-consistency. The crystals' ionisation energies in HSE06, one-shot or self-consistent, against 9 from photoemission on oxides and GaN: 7% off on average (our mark is 10%), and 3 are too large in size; the changes between them are 71% off (mark 50%), and 24 of 27 go the right way. This missed our marks. A search with twice the effort, from another seed, found a lower form, by over 0.02 J/m², in 3 of 34 films with an ending or moved ions that keep their phase. The largest gain was 0.09 J/m², or 8% of their mean surface energy. The records give the forms so found, but a film with no such start may have missed as much. With hydrogen on the faces, the levels depend on which of several nearly tied arrangements is lowest. In 33 of our first 94 watered films with several forms, those within 0.1 eV of each other differed by over 0.5 eV in the vacuum's step, and by up to 1.9 eV, or 30% of an ionisation energy. One-shot gaps are wider than self-consistent ones by 10% in TiO2, 32% in CeO2, and within 5% of them in our other compounds that had both."}], "members": [{"member": "bare", "r²SCAN+rVV10": 6.05, "one-shot HSE06": 6.6}, {"member": "1 × (H2O taken up) on each face", "r²SCAN+rVV10": 4.52, "one-shot HSE06": 5.07}, {"member": "2 × (H2O taken up) on each face", "note": "It lies on another cut of the crystal than the one that breaks the fewest bonds, on which it ended higher or left its phase. Its cut leaves part of a rumpled layer on each face, so each of its layers here joins parts of two. Like films may lie on either cut, and a difference between them can be mainly due to that. The bare film that its change counts from lies on another cut of the crystal, so that change includes rearranging the film from one cut to the other.", "r²SCAN+rVV10": 5.29, "one-shot HSE06": 5.84}, {"member": "3 × (H2O taken up) on each face", "note": "It lies on another cut of the crystal than the one that breaks the fewest bonds, on which it ended higher or left its phase. Its cut leaves part of a rumpled layer on each face, so each of its layers here joins parts of two. Like films may lie on either cut, and a difference between them can be mainly due to that. The bare film that its change counts from lies on another cut of the crystal, so that change includes rearranging the film from one cut to the other. Some of its molecules are on no cation, and its levels depend on how those are turned, so they aren't compared."}, {"member": "5 × (H2O taken up) on each face", "note": "It lies on another cut of the crystal than the one that breaks the fewest bonds, on which it ended higher or left its phase. Its cut leaves part of a rumpled layer on each face, so each of its layers here joins parts of two. Like films may lie on either cut, and a difference between them can be mainly due to that. The bare film that its change counts from lies on another cut of the crystal, so that change includes rearranging the film from one cut to the other. Some of its molecules are on no cation, and its levels depend on how those are turned, so they aren't compared."}, {"member": "2 × (HF taken up) on each face", "r²SCAN+rVV10": 7.97, "one-shot HSE06": 8.52}, {"member": "3 × (HF taken up) on each face", "note": "Some of its molecules are on no cation, and its levels depend on how those are turned, so they aren't compared."}, {"member": "2 × (HCl taken up) on each face", "r²SCAN+rVV10": 7.65, "one-shot HSE06": 8.2}, {"member": "1 × (NH3 taken up) on each face", "r²SCAN+rVV10": 5.4, "one-shot HSE06": 5.94}, {"member": "2 × (NH3 taken up) on each face", "r²SCAN+rVV10": 5.33, "one-shot HSE06": 5.88}], "agreement": {"margin": 0.05, "one-shot HSE06 against r²SCAN+rVV10": {"on_each_member's_sign": {"agree": 7, "disagree": 0}, "on_each_pair's_order": {"agree": 20, "disagree": 0, "too_close_to_tell": 1}, "mean_difference": 0.549, "mean_absolute_difference_as_percent_of_the_mean_size": 9.1, "mean_absolute_difference_in_changes_between_members_as_percent_of_their_mean_size": 0.2}}}, {"quantity": "the mean surface stress, in N/m", "methods_and_checks": [{"for": ["bare"], "about": "Single points, in VASP unless another code is named, on r²SCAN+rVV10 structures that the learned potential PET-MAD searched, at 0 K with static nuclei. One-shot HSE06 is HSE06's energy and levels on r²SCAN+rVV10's orbitals, without self-consistency. It hasn't been checked against measurements. A search with twice the effort, from another seed, found a lower form, by over 0.02 J/m², in 0 of 40 bare films that keep their phase. The largest gain was 0.00 J/m², or 0% of their mean surface energy. The records give the forms so found, but a film with no such start may have missed as much."}, {"for": ["1 × (H2O taken up) on each face", "2 × (H2O taken up) on each face", "3 × (H2O taken up) on each face", "5 × (H2O taken up) on each face", "2 × (HF taken up) on each face", "3 × (HF taken up) on each face", "2 × (HCl taken up) on each face", "1 × (NH3 taken up) on each face", "2 × (NH3 taken up) on each face"], "about": "Single points, in VASP unless another code is named, on r²SCAN+rVV10 structures that the learned potential PET-MAD searched, at 0 K with static nuclei. One-shot HSE06 is HSE06's energy and levels on r²SCAN+rVV10's orbitals, without self-consistency. It hasn't been checked against measurements. A search with twice the effort, from another seed, found a lower form, by over 0.02 J/m², in 3 of 34 films with an ending or moved ions that keep their phase. The largest gain was 0.09 J/m², or 8% of their mean surface energy. The records give the forms so found, but a film with no such start may have missed as much."}], "members": [{"member": "bare", "r²SCAN+rVV10": -1.55}, {"member": "1 × (H2O taken up) on each face", "r²SCAN+rVV10": 1.81}, {"member": "2 × (H2O taken up) on each face", "note": "It lies on another cut of the crystal than the one that breaks the fewest bonds, on which it ended higher or left its phase. Its cut leaves part of a rumpled layer on each face, so each of its layers here joins parts of two. Like films may lie on either cut, and a difference between them can be mainly due to that. The bare film that its change counts from lies on another cut of the crystal, so that change includes rearranging the film from one cut to the other.", "r²SCAN+rVV10": 0.21}, {"member": "3 × (H2O taken up) on each face", "note": "It lies on another cut of the crystal than the one that breaks the fewest bonds, on which it ended higher or left its phase. Its cut leaves part of a rumpled layer on each face, so each of its layers here joins parts of two. Like films may lie on either cut, and a difference between them can be mainly due to that. The bare film that its change counts from lies on another cut of the crystal, so that change includes rearranging the film from one cut to the other. Some of its molecules are on no cation, and its levels depend on how those are turned, so they aren't compared.", "r²SCAN+rVV10": 0.42}, {"member": "5 × (H2O taken up) on each face", "note": "It lies on another cut of the crystal than the one that breaks the fewest bonds, on which it ended higher or left its phase. Its cut leaves part of a rumpled layer on each face, so each of its layers here joins parts of two. Like films may lie on either cut, and a difference between them can be mainly due to that. The bare film that its change counts from lies on another cut of the crystal, so that change includes rearranging the film from one cut to the other. Some of its molecules are on no cation, and its levels depend on how those are turned, so they aren't compared.", "r²SCAN+rVV10": 1.02}, {"member": "2 × (HF taken up) on each face", "r²SCAN+rVV10": -0.2}, {"member": "3 × (HF taken up) on each face", "note": "Some of its molecules are on no cation, and its levels depend on how those are turned, so they aren't compared.", "r²SCAN+rVV10": -0.71}, {"member": "2 × (HCl taken up) on each face", "r²SCAN+rVV10": -1.38}, {"member": "1 × (NH3 taken up) on each face", "r²SCAN+rVV10": -0.79}, {"member": "2 × (NH3 taken up) on each face", "r²SCAN+rVV10": -0.2}]}, {"quantity": "the polar shift in the film's middle, as a percentage of the crystal's", "methods_and_checks": [{"for": ["bare"], "about": "Single points, in VASP unless another code is named, on r²SCAN+rVV10 structures that the learned potential PET-MAD searched, at 0 K with static nuclei. One-shot HSE06 is HSE06's energy and levels on r²SCAN+rVV10's orbitals, without self-consistency. It hasn't been checked against measurements. A search with twice the effort, from another seed, found a lower form, by over 0.02 J/m², in 0 of 40 bare films that keep their phase. The largest gain was 0.00 J/m², or 0% of their mean surface energy. The records give the forms so found, but a film with no such start may have missed as much."}, {"for": ["1 × (H2O taken up) on each face", "2 × (H2O taken up) on each face", "3 × (H2O taken up) on each face", "5 × (H2O taken up) on each face", "2 × (HF taken up) on each face", "3 × (HF taken up) on each face", "2 × (HCl taken up) on each face", "1 × (NH3 taken up) on each face", "2 × (NH3 taken up) on each face"], "about": "Single points, in VASP unless another code is named, on r²SCAN+rVV10 structures that the learned potential PET-MAD searched, at 0 K with static nuclei. One-shot HSE06 is HSE06's energy and levels on r²SCAN+rVV10's orbitals, without self-consistency. It hasn't been checked against measurements. A search with twice the effort, from another seed, found a lower form, by over 0.02 J/m², in 3 of 34 films with an ending or moved ions that keep their phase. The largest gain was 0.09 J/m², or 8% of their mean surface energy. The records give the forms so found, but a film with no such start may have missed as much. With hydrogen on the faces, the levels depend on which of several nearly tied arrangements is lowest. In 33 of our first 94 watered films with several forms, those within 0.1 eV of each other differed by over 0.5 eV in the vacuum's step, and by up to 1.9 eV, or 30% of an ionisation energy."}], "members": [{"member": "bare", "r²SCAN+rVV10": 100.0}, {"member": "1 × (H2O taken up) on each face", "r²SCAN+rVV10": 100.0}, {"member": "2 × (H2O taken up) on each face", "note": "It lies on another cut of the crystal than the one that breaks the fewest bonds, on which it ended higher or left its phase. Its cut leaves part of a rumpled layer on each face, so each of its layers here joins parts of two. Like films may lie on either cut, and a difference between them can be mainly due to that. The bare film that its change counts from lies on another cut of the crystal, so that change includes rearranging the film from one cut to the other.", "r²SCAN+rVV10": 100.0}, {"member": "3 × (H2O taken up) on each face", "note": "It lies on another cut of the crystal than the one that breaks the fewest bonds, on which it ended higher or left its phase. Its cut leaves part of a rumpled layer on each face, so each of its layers here joins parts of two. Like films may lie on either cut, and a difference between them can be mainly due to that. The bare film that its change counts from lies on another cut of the crystal, so that change includes rearranging the film from one cut to the other. Some of its molecules are on no cation, and its levels depend on how those are turned, so they aren't compared.", "r²SCAN+rVV10": 100.0}, {"member": "5 × (H2O taken up) on each face", "note": "It lies on another cut of the crystal than the one that breaks the fewest bonds, on which it ended higher or left its phase. Its cut leaves part of a rumpled layer on each face, so each of its layers here joins parts of two. Like films may lie on either cut, and a difference between them can be mainly due to that. The bare film that its change counts from lies on another cut of the crystal, so that change includes rearranging the film from one cut to the other. Some of its molecules are on no cation, and its levels depend on how those are turned, so they aren't compared.", "r²SCAN+rVV10": 100.0}, {"member": "2 × (HF taken up) on each face", "r²SCAN+rVV10": 100.0}, {"member": "3 × (HF taken up) on each face", "note": "Some of its molecules are on no cation, and its levels depend on how those are turned, so they aren't compared.", "r²SCAN+rVV10": 100.0}, {"member": "2 × (HCl taken up) on each face", "r²SCAN+rVV10": 100.0}, {"member": "1 × (NH3 taken up) on each face", "r²SCAN+rVV10": 100.0}, {"member": "2 × (NH3 taken up) on each face", "r²SCAN+rVV10": 100.0}]}, {"quantity": "the mean surface energy of its two faces, against free H2O at 0 K, in J/m²", "methods_and_checks": ["Single points, in VASP unless another code is named, on r²SCAN+rVV10 structures that the learned potential PET-MAD searched, at 0 K with static nuclei. One-shot HSE06 is HSE06's energy and levels on r²SCAN+rVV10's orbitals, without self-consistency. r²SCAN+rVV10's adsorption energies of water, with no vibrations, against 10 heats measured on oxides' powders: 39% off on average (our mark is 25%), and 10 are too large in size; the changes between them are 59% off (mark 50%), and 26 of 33 go the right way. This missed our marks. r²SCAN+rVV10's adsorption energies of water and ammonia, with no vibrations, against 6 from thermal desorption off single faces of TiO2 and MgO: 24% off on average (our mark is 25%), and 5 are too large in size; the changes between them are 40% off (mark 50%), and 6 of 6 go the right way. This met our marks. r²SCAN+rVV10's surface energies with water, against 7 measured on powders: 62% off on average (our mark is 25%), and 0 are too large in size; the changes between them are 92% off (mark 50%), and 13 of 17 go the right way. This missed our marks. A search with twice the effort, from another seed, found a lower form, by over 0.02 J/m², in 3 of 34 films with an ending or moved ions that keep their phase. The largest gain was 0.09 J/m², or 8% of their mean surface energy. The records give the forms so found, but a film with no such start may have missed as much."], "members": [{"member": "1 × (H2O taken up) on each face", "r²SCAN+rVV10": 0.785, "r²SCAN": 0.62, "PBEsol": 0.633, "LDA": 0.657, "one-shot HSE06": 0.651}, {"member": "2 × (H2O taken up) on each face", "note": "It lies on another cut of the crystal than the one that breaks the fewest bonds, on which it ended higher or left its phase. Its cut leaves part of a rumpled layer on each face, so each of its layers here joins parts of two. Like films may lie on either cut, and a difference between them can be mainly due to that. The bare film that its change counts from lies on another cut of the crystal, so that change includes rearranging the film from one cut to the other.", "r²SCAN+rVV10": -0.485, "r²SCAN": -0.589, "PBEsol": -0.52, "LDA": -0.697, "one-shot HSE06": -0.487}, {"member": "3 × (H2O taken up) on each face", "note": "It lies on another cut of the crystal than the one that breaks the fewest bonds, on which it ended higher or left its phase. Its cut leaves part of a rumpled layer on each face, so each of its layers here joins parts of two. Like films may lie on either cut, and a difference between them can be mainly due to that. The bare film that its change counts from lies on another cut of the crystal, so that change includes rearranging the film from one cut to the other. Some of its molecules are on no cation, and its levels depend on how those are turned, so they aren't compared.", "r²SCAN+rVV10": -0.944, "r²SCAN": -0.994, "PBEsol": -0.917, "LDA": -1.253, "one-shot HSE06": -0.804}, {"member": "5 × (H2O taken up) on each face", "note": "It lies on another cut of the crystal than the one that breaks the fewest bonds, on which it ended higher or left its phase. Its cut leaves part of a rumpled layer on each face, so each of its layers here joins parts of two. Like films may lie on either cut, and a difference between them can be mainly due to that. The bare film that its change counts from lies on another cut of the crystal, so that change includes rearranging the film from one cut to the other. Some of its molecules are on no cation, and its levels depend on how those are turned, so they aren't compared.", "r²SCAN+rVV10": -1.761, "r²SCAN": -1.7, "PBEsol": -1.697, "LDA": -2.328, "one-shot HSE06": -1.374}], "agreement": {"margin": 0.02, "all methods": {"on_each_member's_sign": {"agree": 4, "disagree": 0}, "on_each_pair's_order": {"agree": 6, "disagree": 0}}, "r²SCAN against r²SCAN+rVV10": {"on_each_member's_sign": {"agree": 4, "disagree": 0}, "on_each_pair's_order": {"agree": 6, "disagree": 0}, "mean_difference": -0.0645, "mean_absolute_difference_as_percent_of_the_mean_size": 9.6, "mean_absolute_difference_in_changes_between_members_as_percent_of_their_mean_size": 9.0}, "PBEsol against r²SCAN+rVV10": {"on_each_member's_sign": {"agree": 4, "disagree": 0}, "on_each_pair's_order": {"agree": 6, "disagree": 0}, "mean_difference": -0.024, "mean_absolute_difference_as_percent_of_the_mean_size": 7.0, "mean_absolute_difference_in_changes_between_members_as_percent_of_their_mean_size": 8.8}, "LDA against r²SCAN+rVV10": {"on_each_member's_sign": {"agree": 4, "disagree": 0}, "on_each_pair's_order": {"agree": 6, "disagree": 0}, "mean_difference": -0.304, "mean_absolute_difference_as_percent_of_the_mean_size": 30.6, "mean_absolute_difference_in_changes_between_members_as_percent_of_their_mean_size": 17.5}, "one-shot HSE06 against r²SCAN+rVV10": {"on_each_member's_sign": {"agree": 4, "disagree": 0}, "on_each_pair's_order": {"agree": 6, "disagree": 0}, "mean_difference": 0.0977, "mean_absolute_difference_as_percent_of_the_mean_size": 16.7, "mean_absolute_difference_in_changes_between_members_as_percent_of_their_mean_size": 21.1}}}, {"quantity": "the film's energy over the compound's usual crystal, against free H2O at 0 K, in meV per cation", "methods_and_checks": ["Single points, in VASP unless another code is named, on r²SCAN+rVV10 structures that the learned potential PET-MAD searched, at 0 K with static nuclei. One-shot HSE06 is HSE06's energy and levels on r²SCAN+rVV10's orbitals, without self-consistency. r²SCAN+rVV10's adsorption energies of water, with no vibrations, against 10 heats measured on oxides' powders: 39% off on average (our mark is 25%), and 10 are too large in size; the changes between them are 59% off (mark 50%), and 26 of 33 go the right way. This missed our marks. r²SCAN+rVV10's adsorption energies of water and ammonia, with no vibrations, against 6 from thermal desorption off single faces of TiO2 and MgO: 24% off on average (our mark is 25%), and 5 are too large in size; the changes between them are 40% off (mark 50%), and 6 of 6 go the right way. This met our marks. r²SCAN+rVV10's surface energies with water, against 7 measured on powders: 62% off on average (our mark is 25%), and 0 are too large in size; the changes between them are 92% off (mark 50%), and 13 of 17 go the right way. This missed our marks. A search with twice the effort, from another seed, found a lower form, by over 0.02 J/m², in 3 of 34 films with an ending or moved ions that keep their phase. The largest gain was 0.09 J/m², or 8% of their mean surface energy. The records give the forms so found, but a film with no such start may have missed as much."], "members": [{"member": "1 × (H2O taken up) on each face", "r²SCAN+rVV10": 134.9, "r²SCAN": 106.5, "PBEsol": 108.9, "LDA": 113.0, "one-shot HSE06": 111.9}, {"member": "2 × (H2O taken up) on each face", "note": "It lies on another cut of the crystal than the one that breaks the fewest bonds, on which it ended higher or left its phase. Its cut leaves part of a rumpled layer on each face, so each of its layers here joins parts of two. Like films may lie on either cut, and a difference between them can be mainly due to that. The bare film that its change counts from lies on another cut of the crystal, so that change includes rearranging the film from one cut to the other.", "r²SCAN+rVV10": -83.3, "r²SCAN": -101.3, "PBEsol": -89.4, "LDA": -119.8, "one-shot HSE06": -83.6}, {"member": "3 × (H2O taken up) on each face", "note": "It lies on another cut of the crystal than the one that breaks the fewest bonds, on which it ended higher or left its phase. Its cut leaves part of a rumpled layer on each face, so each of its layers here joins parts of two. Like films may lie on either cut, and a difference between them can be mainly due to that. The bare film that its change counts from lies on another cut of the crystal, so that change includes rearranging the film from one cut to the other. Some of its molecules are on no cation, and its levels depend on how those are turned, so they aren't compared.", "r²SCAN+rVV10": -162.3, "r²SCAN": -170.8, "PBEsol": -157.5, "LDA": -215.4, "one-shot HSE06": -138.3}, {"member": "5 × (H2O taken up) on each face", "note": "It lies on another cut of the crystal than the one that breaks the fewest bonds, on which it ended higher or left its phase. Its cut leaves part of a rumpled layer on each face, so each of its layers here joins parts of two. Like films may lie on either cut, and a difference between them can be mainly due to that. The bare film that its change counts from lies on another cut of the crystal, so that change includes rearranging the film from one cut to the other. Some of its molecules are on no cation, and its levels depend on how those are turned, so they aren't compared.", "r²SCAN+rVV10": -302.7, "r²SCAN": -292.2, "PBEsol": -291.6, "LDA": -400.2, "one-shot HSE06": -236.2}], "agreement": {"margin": 3.0, "all methods": {"on_each_member's_sign": {"agree": 4, "disagree": 0}, "on_each_pair's_order": {"agree": 6, "disagree": 0}}, "r²SCAN against r²SCAN+rVV10": {"on_each_member's_sign": {"agree": 4, "disagree": 0}, "on_each_pair's_order": {"agree": 6, "disagree": 0}, "mean_difference": -11.1, "mean_absolute_difference_as_percent_of_the_mean_size": 9.6, "mean_absolute_difference_in_changes_between_members_as_percent_of_their_mean_size": 9.1}, "PBEsol against r²SCAN+rVV10": {"on_each_member's_sign": {"agree": 4, "disagree": 0}, "on_each_pair's_order": {"agree": 6, "disagree": 0}, "mean_difference": -4.05, "mean_absolute_difference_as_percent_of_the_mean_size": 7.0, "mean_absolute_difference_in_changes_between_members_as_percent_of_their_mean_size": 8.8}, "LDA against r²SCAN+rVV10": {"on_each_member's_sign": {"agree": 4, "disagree": 0}, "on_each_pair's_order": {"agree": 6, "disagree": 0}, "mean_difference": -52.2, "mean_absolute_difference_as_percent_of_the_mean_size": 30.6, "mean_absolute_difference_in_changes_between_members_as_percent_of_their_mean_size": 17.5}, "one-shot HSE06 against r²SCAN+rVV10": {"on_each_member's_sign": {"agree": 4, "disagree": 0}, "on_each_pair's_order": {"agree": 6, "disagree": 0}, "mean_difference": 16.8, "mean_absolute_difference_as_percent_of_the_mean_size": 16.7, "mean_absolute_difference_in_changes_between_members_as_percent_of_their_mean_size": 21.0}}}, {"quantity": "the energy of the change from the bare film, against free H2O at 0 K, in eV for each (H2O taken up)", "methods_and_checks": ["Single points, in VASP unless another code is named, on r²SCAN+rVV10 structures that the learned potential PET-MAD searched, at 0 K with static nuclei. One-shot HSE06 is HSE06's energy and levels on r²SCAN+rVV10's orbitals, without self-consistency. r²SCAN+rVV10's adsorption energies of water, with no vibrations, against 10 heats measured on oxides' powders: 39% off on average (our mark is 25%), and 10 are too large in size; the changes between them are 59% off (mark 50%), and 26 of 33 go the right way. This missed our marks. r²SCAN+rVV10's adsorption energies of water and ammonia, with no vibrations, against 6 from thermal desorption off single faces of TiO2 and MgO: 24% off on average (our mark is 25%), and 5 are too large in size; the changes between them are 40% off (mark 50%), and 6 of 6 go the right way. This met our marks. r²SCAN+rVV10's surface energies with water, against 7 measured on powders: 62% off on average (our mark is 25%), and 0 are too large in size; the changes between them are 92% off (mark 50%), and 13 of 17 go the right way. This missed our marks. A search with twice the effort, from another seed, found a lower form, by over 0.02 J/m², in 3 of 34 films with an ending or moved ions that keep their phase. The largest gain was 0.09 J/m², or 8% of their mean surface energy. The records give the forms so found, but a film with no such start may have missed as much."], "members": [{"member": "1 × (H2O taken up) on each face", "r²SCAN+rVV10": -2.703, "r²SCAN": -2.591, "PBEsol": -2.347, "LDA": -2.595, "one-shot HSE06": -2.352}, {"member": "2 × (H2O taken up) on each face", "note": "It lies on another cut of the crystal than the one that breaks the fewest bonds, on which it ended higher or left its phase. Its cut leaves part of a rumpled layer on each face, so each of its layers here joins parts of two. Like films may lie on either cut, and a difference between them can be mainly due to that. The bare film that its change counts from lies on another cut of the crystal, so that change includes rearranging the film from one cut to the other.", "r²SCAN+rVV10": -2.661, "r²SCAN": -2.542, "PBEsol": -2.363, "LDA": -2.694, "one-shot HSE06": -2.349}, {"member": "3 × (H2O taken up) on each face", "note": "It lies on another cut of the crystal than the one that breaks the fewest bonds, on which it ended higher or left its phase. Its cut leaves part of a rumpled layer on each face, so each of its layers here joins parts of two. Like films may lie on either cut, and a difference between them can be mainly due to that. The bare film that its change counts from lies on another cut of the crystal, so that change includes rearranging the film from one cut to the other. Some of its molecules are on no cation, and its levels depend on how those are turned, so they aren't compared.", "r²SCAN+rVV10": -2.09, "r²SCAN": -1.973, "PBEsol": -1.848, "LDA": -2.179, "one-shot HSE06": -1.785}, {"member": "5 × (H2O taken up) on each face", "note": "It lies on another cut of the crystal than the one that breaks the fewest bonds, on which it ended higher or left its phase. Its cut leaves part of a rumpled layer on each face, so each of its layers here joins parts of two. Like films may lie on either cut, and a difference between them can be mainly due to that. The bare film that its change counts from lies on another cut of the crystal, so that change includes rearranging the film from one cut to the other. Some of its molecules are on no cation, and its levels depend on how those are turned, so they aren't compared.", "r²SCAN+rVV10": -1.591, "r²SCAN": -1.475, "PBEsol": -1.43, "LDA": -1.751, "one-shot HSE06": -1.306}], "agreement": {"margin": 0.03, "all methods": {"on_each_member's_sign": {"agree": 4, "disagree": 0}, "on_each_pair's_order": {"agree": 5, "disagree": 1}}, "r²SCAN against r²SCAN+rVV10": {"on_each_member's_sign": {"agree": 4, "disagree": 0}, "on_each_pair's_order": {"agree": 6, "disagree": 0}, "mean_difference": 0.116, "mean_absolute_difference_as_percent_of_the_mean_size": 5.1, "mean_absolute_difference_in_changes_between_members_as_percent_of_their_mean_size": 0.6}, "PBEsol against r²SCAN+rVV10": {"on_each_member's_sign": {"agree": 4, "disagree": 0}, "on_each_pair's_order": {"agree": 5, "disagree": 0, "too_close_to_tell": 1}, "mean_difference": 0.264, "mean_absolute_difference_as_percent_of_the_mean_size": 11.7, "mean_absolute_difference_in_changes_between_members_as_percent_of_their_mean_size": 16.4}, "LDA against r²SCAN+rVV10": {"on_each_member's_sign": {"agree": 4, "disagree": 0}, "on_each_pair's_order": {"agree": 5, "disagree": 1}, "mean_difference": -0.0435, "mean_absolute_difference_as_percent_of_the_mean_size": 4.3, "mean_absolute_difference_in_changes_between_members_as_percent_of_their_mean_size": 22.0}, "one-shot HSE06 against r²SCAN+rVV10": {"on_each_member's_sign": {"agree": 4, "disagree": 0}, "on_each_pair's_order": {"agree": 5, "disagree": 0, "too_close_to_tell": 1}, "mean_difference": 0.313, "mean_absolute_difference_as_percent_of_the_mean_size": 13.9, "mean_absolute_difference_in_changes_between_members_as_percent_of_their_mean_size": 5.2}}}, {"quantity": "the mean surface energy of its two faces, against free HF at 0 K, in J/m²", "methods_and_checks": ["Single points, in VASP unless another code is named, on r²SCAN+rVV10 structures that the learned potential PET-MAD searched, at 0 K with static nuclei. One-shot HSE06 is HSE06's energy and levels on r²SCAN+rVV10's orbitals, without self-consistency. It hasn't been checked against measurements. A search with twice the effort, from another seed, found a lower form, by over 0.02 J/m², in 3 of 34 films with an ending or moved ions that keep their phase. The largest gain was 0.09 J/m², or 8% of their mean surface energy. The records give the forms so found, but a film with no such start may have missed as much."], "members": [{"member": "2 × (HF taken up) on each face", "r²SCAN+rVV10": -0.661, "r²SCAN": -0.795, "PBEsol": -0.702, "LDA": -0.821, "one-shot HSE06": -0.739}, {"member": "3 × (HF taken up) on each face", "note": "Some of its molecules are on no cation, and its levels depend on how those are turned, so they aren't compared.", "r²SCAN+rVV10": -0.968, "r²SCAN": -1.056, "PBEsol": -0.955, "LDA": -1.208, "one-shot HSE06": -0.939}], "agreement": {"margin": 0.02, "all methods": {"on_each_member's_sign": {"agree": 2, "disagree": 0}, "on_each_pair's_order": {"agree": 1, "disagree": 0}}, "r²SCAN against r²SCAN+rVV10": {"on_each_member's_sign": {"agree": 2, "disagree": 0}, "on_each_pair's_order": {"agree": 1, "disagree": 0}, "mean_difference": -0.111, "mean_absolute_difference_as_percent_of_the_mean_size": 13.6, "mean_absolute_difference_in_changes_between_members_as_percent_of_their_mean_size": 15.0}, "PBEsol against r²SCAN+rVV10": {"on_each_member's_sign": {"agree": 2, "disagree": 0}, "on_each_pair's_order": {"agree": 1, "disagree": 0}, "mean_difference": -0.014, "mean_absolute_difference_as_percent_of_the_mean_size": 3.3, "mean_absolute_difference_in_changes_between_members_as_percent_of_their_mean_size": 17.6}, "LDA against r²SCAN+rVV10": {"on_each_member's_sign": {"agree": 2, "disagree": 0}, "on_each_pair's_order": {"agree": 1, "disagree": 0}, "mean_difference": -0.2, "mean_absolute_difference_as_percent_of_the_mean_size": 24.6, "mean_absolute_difference_in_changes_between_members_as_percent_of_their_mean_size": 26.1}, "one-shot HSE06 against r²SCAN+rVV10": {"on_each_member's_sign": {"agree": 2, "disagree": 0}, "on_each_pair's_order": {"agree": 1, "disagree": 0}, "mean_difference": -0.0245, "mean_absolute_difference_as_percent_of_the_mean_size": 6.6, "mean_absolute_difference_in_changes_between_members_as_percent_of_their_mean_size": 34.9}}}, {"quantity": "the film's energy over the compound's usual crystal, against free HF at 0 K, in meV per cation", "methods_and_checks": ["Single points, in VASP unless another code is named, on r²SCAN+rVV10 structures that the learned potential PET-MAD searched, at 0 K with static nuclei. One-shot HSE06 is HSE06's energy and levels on r²SCAN+rVV10's orbitals, without self-consistency. It hasn't been checked against measurements. A search with twice the effort, from another seed, found a lower form, by over 0.02 J/m², in 3 of 34 films with an ending or moved ions that keep their phase. The largest gain was 0.09 J/m², or 8% of their mean surface energy. The records give the forms so found, but a film with no such start may have missed as much."], "members": [{"member": "2 × (HF taken up) on each face", "r²SCAN+rVV10": -113.6, "r²SCAN": -136.7, "PBEsol": -120.6, "LDA": -141.1, "one-shot HSE06": -127.1}, {"member": "3 × (HF taken up) on each face", "note": "Some of its molecules are on no cation, and its levels depend on how those are turned, so they aren't compared.", "r²SCAN+rVV10": -166.4, "r²SCAN": -181.6, "PBEsol": -164.2, "LDA": -207.7, "one-shot HSE06": -161.4}], "agreement": {"margin": 3.0, "all methods": {"on_each_member's_sign": {"agree": 2, "disagree": 0}, "on_each_pair's_order": {"agree": 1, "disagree": 0}}, "r²SCAN against r²SCAN+rVV10": {"on_each_member's_sign": {"agree": 2, "disagree": 0}, "on_each_pair's_order": {"agree": 1, "disagree": 0}, "mean_difference": -19.1, "mean_absolute_difference_as_percent_of_the_mean_size": 13.7, "mean_absolute_difference_in_changes_between_members_as_percent_of_their_mean_size": 15.0}, "PBEsol against r²SCAN+rVV10": {"on_each_member's_sign": {"agree": 2, "disagree": 0}, "on_each_pair's_order": {"agree": 1, "disagree": 0}, "mean_difference": -2.4, "mean_absolute_difference_as_percent_of_the_mean_size": 3.3, "mean_absolute_difference_in_changes_between_members_as_percent_of_their_mean_size": 17.4}, "LDA against r²SCAN+rVV10": {"on_each_member's_sign": {"agree": 2, "disagree": 0}, "on_each_pair's_order": {"agree": 1, "disagree": 0}, "mean_difference": -34.4, "mean_absolute_difference_as_percent_of_the_mean_size": 24.6, "mean_absolute_difference_in_changes_between_members_as_percent_of_their_mean_size": 26.1}, "one-shot HSE06 against r²SCAN+rVV10": {"on_each_member's_sign": {"agree": 2, "disagree": 0}, "on_each_pair's_order": {"agree": 1, "disagree": 0}, "mean_difference": -4.25, "mean_absolute_difference_as_percent_of_the_mean_size": 6.6, "mean_absolute_difference_in_changes_between_members_as_percent_of_their_mean_size": 35.0}}}, {"quantity": "the energy of the change from the bare film, against free HF at 0 K, in eV for each (HF taken up)", "methods_and_checks": ["Single points, in VASP unless another code is named, on r²SCAN+rVV10 structures that the learned potential PET-MAD searched, at 0 K with static nuclei. One-shot HSE06 is HSE06's energy and levels on r²SCAN+rVV10's orbitals, without self-consistency. It hasn't been checked against measurements. A search with twice the effort, from another seed, found a lower form, by over 0.02 J/m², in 3 of 34 films with an ending or moved ions that keep their phase. The largest gain was 0.09 J/m², or 8% of their mean surface energy. The records give the forms so found, but a film with no such start may have missed as much."], "members": [{"member": "2 × (HF taken up) on each face", "r²SCAN+rVV10": -2.843, "r²SCAN": -2.754, "PBEsol": -2.55, "LDA": -2.822, "one-shot HSE06": -2.61}, {"member": "3 × (HF taken up) on each face", "note": "Some of its molecules are on no cation, and its levels depend on how those are turned, so they aren't compared.", "r²SCAN+rVV10": -2.106, "r²SCAN": -2.016, "PBEsol": -1.874, "LDA": -2.148, "one-shot HSE06": -1.877}], "agreement": {"margin": 0.03, "all methods": {"on_each_member's_sign": {"agree": 2, "disagree": 0}, "on_each_pair's_order": {"agree": 1, "disagree": 0}}, "r²SCAN against r²SCAN+rVV10": {"on_each_member's_sign": {"agree": 2, "disagree": 0}, "on_each_pair's_order": {"agree": 1, "disagree": 0}, "mean_difference": 0.0895, "mean_absolute_difference_as_percent_of_the_mean_size": 3.6, "mean_absolute_difference_in_changes_between_members_as_percent_of_their_mean_size": 0.1}, "PBEsol against r²SCAN+rVV10": {"on_each_member's_sign": {"agree": 2, "disagree": 0}, "on_each_pair's_order": {"agree": 1, "disagree": 0}, "mean_difference": 0.262, "mean_absolute_difference_as_percent_of_the_mean_size": 10.6, "mean_absolute_difference_in_changes_between_members_as_percent_of_their_mean_size": 8.3}, "LDA against r²SCAN+rVV10": {"on_each_member's_sign": {"agree": 2, "disagree": 0}, "on_each_pair's_order": {"agree": 1, "disagree": 0}, "mean_difference": -0.0105, "mean_absolute_difference_as_percent_of_the_mean_size": 1.3, "mean_absolute_difference_in_changes_between_members_as_percent_of_their_mean_size": 8.5}, "one-shot HSE06 against r²SCAN+rVV10": {"on_each_member's_sign": {"agree": 2, "disagree": 0}, "on_each_pair's_order": {"agree": 1, "disagree": 0}, "mean_difference": 0.231, "mean_absolute_difference_as_percent_of_the_mean_size": 9.3, "mean_absolute_difference_in_changes_between_members_as_percent_of_their_mean_size": 0.5}}}, {"quantity": "the mean surface energy of its two faces, against free NH3 at 0 K, in J/m²", "methods_and_checks": ["Single points, in VASP unless another code is named, on r²SCAN+rVV10 structures that the learned potential PET-MAD searched, at 0 K with static nuclei. One-shot HSE06 is HSE06's energy and levels on r²SCAN+rVV10's orbitals, without self-consistency. r²SCAN+rVV10's adsorption energies of water, with no vibrations, against 10 heats measured on oxides' powders: 39% off on average (our mark is 25%), and 10 are too large in size; the changes between them are 59% off (mark 50%), and 26 of 33 go the right way. This missed our marks. r²SCAN+rVV10's adsorption energies of water and ammonia, with no vibrations, against 6 from thermal desorption off single faces of TiO2 and MgO: 24% off on average (our mark is 25%), and 5 are too large in size; the changes between them are 40% off (mark 50%), and 6 of 6 go the right way. This met our marks. r²SCAN+rVV10's surface energies with water, against 7 measured on powders: 62% off on average (our mark is 25%), and 0 are too large in size; the changes between them are 92% off (mark 50%), and 13 of 17 go the right way. This missed our marks. A search with twice the effort, from another seed, found a lower form, by over 0.02 J/m², in 3 of 34 films with an ending or moved ions that keep their phase. The largest gain was 0.09 J/m², or 8% of their mean surface energy. The records give the forms so found, but a film with no such start may have missed as much."], "members": [{"member": "1 × (NH3 taken up) on each face", "r²SCAN+rVV10": 1.031, "r²SCAN": 0.877, "PBEsol": 0.812, "LDA": 0.809, "one-shot HSE06": 0.84}, {"member": "2 × (NH3 taken up) on each face", "r²SCAN+rVV10": 0.018, "r²SCAN": -0.054, "PBEsol": -0.09, "LDA": -0.283, "one-shot HSE06": -0.027}], "agreement": {"margin": 0.02, "all methods": {"on_each_member's_sign": {"agree": 1, "disagree": 0, "too_close_to_tell": 1}, "on_each_pair's_order": {"agree": 1, "disagree": 0}}, "r²SCAN against r²SCAN+rVV10": {"on_each_member's_sign": {"agree": 1, "disagree": 0, "too_close_to_tell": 1}, "on_each_pair's_order": {"agree": 1, "disagree": 0}, "mean_difference": -0.113, "mean_absolute_difference_as_percent_of_the_mean_size": 21.5, "mean_absolute_difference_in_changes_between_members_as_percent_of_their_mean_size": 8.1}, "PBEsol against r²SCAN+rVV10": {"on_each_member's_sign": {"agree": 1, "disagree": 0, "too_close_to_tell": 1}, "on_each_pair's_order": {"agree": 1, "disagree": 0}, "mean_difference": -0.163, "mean_absolute_difference_as_percent_of_the_mean_size": 31.2, "mean_absolute_difference_in_changes_between_members_as_percent_of_their_mean_size": 11.0}, "LDA against r²SCAN+rVV10": {"on_each_member's_sign": {"agree": 1, "disagree": 0, "too_close_to_tell": 1}, "on_each_pair's_order": {"agree": 1, "disagree": 0}, "mean_difference": -0.261, "mean_absolute_difference_as_percent_of_the_mean_size": 49.9, "mean_absolute_difference_in_changes_between_members_as_percent_of_their_mean_size": 7.8}, "one-shot HSE06 against r²SCAN+rVV10": {"on_each_member's_sign": {"agree": 1, "disagree": 0, "too_close_to_tell": 1}, "on_each_pair's_order": {"agree": 1, "disagree": 0}, "mean_difference": -0.118, "mean_absolute_difference_as_percent_of_the_mean_size": 22.5, "mean_absolute_difference_in_changes_between_members_as_percent_of_their_mean_size": 14.4}}}, {"quantity": "the film's energy over the compound's usual crystal, against free NH3 at 0 K, in meV per cation", "methods_and_checks": ["Single points, in VASP unless another code is named, on r²SCAN+rVV10 structures that the learned potential PET-MAD searched, at 0 K with static nuclei. One-shot HSE06 is HSE06's energy and levels on r²SCAN+rVV10's orbitals, without self-consistency. r²SCAN+rVV10's adsorption energies of water, with no vibrations, against 10 heats measured on oxides' powders: 39% off on average (our mark is 25%), and 10 are too large in size; the changes between them are 59% off (mark 50%), and 26 of 33 go the right way. This missed our marks. r²SCAN+rVV10's adsorption energies of water and ammonia, with no vibrations, against 6 from thermal desorption off single faces of TiO2 and MgO: 24% off on average (our mark is 25%), and 5 are too large in size; the changes between them are 40% off (mark 50%), and 6 of 6 go the right way. This met our marks. r²SCAN+rVV10's surface energies with water, against 7 measured on powders: 62% off on average (our mark is 25%), and 0 are too large in size; the changes between them are 92% off (mark 50%), and 13 of 17 go the right way. This missed our marks. A search with twice the effort, from another seed, found a lower form, by over 0.02 J/m², in 3 of 34 films with an ending or moved ions that keep their phase. The largest gain was 0.09 J/m², or 8% of their mean surface energy. The records give the forms so found, but a film with no such start may have missed as much."], "members": [{"member": "1 × (NH3 taken up) on each face", "r²SCAN+rVV10": 177.1, "r²SCAN": 150.7, "PBEsol": 139.6, "LDA": 139.0, "one-shot HSE06": 144.3}, {"member": "2 × (NH3 taken up) on each face", "r²SCAN+rVV10": 3.1, "r²SCAN": -9.4, "PBEsol": -15.4, "LDA": -48.6, "one-shot HSE06": -4.6}], "agreement": {"margin": 3.0, "all methods": {"on_each_member's_sign": {"agree": 1, "disagree": 1}, "on_each_pair's_order": {"agree": 1, "disagree": 0}}, "r²SCAN against r²SCAN+rVV10": {"on_each_member's_sign": {"agree": 1, "disagree": 1}, "on_each_pair's_order": {"agree": 1, "disagree": 0}, "mean_difference": -19.5, "mean_absolute_difference_as_percent_of_the_mean_size": 21.6, "mean_absolute_difference_in_changes_between_members_as_percent_of_their_mean_size": 8.0}, "PBEsol against r²SCAN+rVV10": {"on_each_member's_sign": {"agree": 1, "disagree": 1}, "on_each_pair's_order": {"agree": 1, "disagree": 0}, "mean_difference": -28.0, "mean_absolute_difference_as_percent_of_the_mean_size": 31.1, "mean_absolute_difference_in_changes_between_members_as_percent_of_their_mean_size": 10.9}, "LDA against r²SCAN+rVV10": {"on_each_member's_sign": {"agree": 1, "disagree": 1}, "on_each_pair's_order": {"agree": 1, "disagree": 0}, "mean_difference": -44.9, "mean_absolute_difference_as_percent_of_the_mean_size": 49.8, "mean_absolute_difference_in_changes_between_members_as_percent_of_their_mean_size": 7.8}, "one-shot HSE06 against r²SCAN+rVV10": {"on_each_member's_sign": {"agree": 1, "disagree": 1}, "on_each_pair's_order": {"agree": 1, "disagree": 0}, "mean_difference": -20.2, "mean_absolute_difference_as_percent_of_the_mean_size": 22.5, "mean_absolute_difference_in_changes_between_members_as_percent_of_their_mean_size": 14.4}}}, {"quantity": "the energy of the change from the bare film, against free NH3 at 0 K, in eV for each (NH3 taken up)", "methods_and_checks": ["Single points, in VASP unless another code is named, on r²SCAN+rVV10 structures that the learned potential PET-MAD searched, at 0 K with static nuclei. One-shot HSE06 is HSE06's energy and levels on r²SCAN+rVV10's orbitals, without self-consistency. r²SCAN+rVV10's adsorption energies of water, with no vibrations, against 10 heats measured on oxides' powders: 39% off on average (our mark is 25%), and 10 are too large in size; the changes between them are 59% off (mark 50%), and 26 of 33 go the right way. This missed our marks. r²SCAN+rVV10's adsorption energies of water and ammonia, with no vibrations, against 6 from thermal desorption off single faces of TiO2 and MgO: 24% off on average (our mark is 25%), and 5 are too large in size; the changes between them are 40% off (mark 50%), and 6 of 6 go the right way. This met our marks. r²SCAN+rVV10's surface energies with water, against 7 measured on powders: 62% off on average (our mark is 25%), and 0 are too large in size; the changes between them are 92% off (mark 50%), and 13 of 17 go the right way. This missed our marks. A search with twice the effort, from another seed, found a lower form, by over 0.02 J/m², in 3 of 34 films with an ending or moved ions that keep their phase. The largest gain was 0.09 J/m², or 8% of their mean surface energy. The records give the forms so found, but a film with no such start may have missed as much."], "members": [{"member": "1 × (NH3 taken up) on each face", "r²SCAN+rVV10": -2.196, "r²SCAN": -2.061, "PBEsol": -1.977, "LDA": -2.283, "one-shot HSE06": -1.963}, {"member": "2 × (NH3 taken up) on each face", "r²SCAN+rVV10": -2.142, "r²SCAN": -1.991, "PBEsol": -1.919, "LDA": -2.267, "one-shot HSE06": -1.875}], "agreement": {"margin": 0.03, "all methods": {"on_each_member's_sign": {"agree": 2, "disagree": 0}, "on_each_pair's_order": {"agree": 0, "disagree": 0, "too_close_to_tell": 1}}, "r²SCAN against r²SCAN+rVV10": {"on_each_member's_sign": {"agree": 2, "disagree": 0}, "on_each_pair's_order": {"agree": 1, "disagree": 0}, "mean_difference": 0.143, "mean_absolute_difference_as_percent_of_the_mean_size": 6.6, "mean_absolute_difference_in_changes_between_members_as_percent_of_their_mean_size": 29.6}, "PBEsol against r²SCAN+rVV10": {"on_each_member's_sign": {"agree": 2, "disagree": 0}, "on_each_pair's_order": {"agree": 1, "disagree": 0}, "mean_difference": 0.221, "mean_absolute_difference_as_percent_of_the_mean_size": 10.2, "mean_absolute_difference_in_changes_between_members_as_percent_of_their_mean_size": 7.4}, "LDA against r²SCAN+rVV10": {"on_each_member's_sign": {"agree": 2, "disagree": 0}, "on_each_pair's_order": {"agree": 0, "disagree": 0, "too_close_to_tell": 1}, "mean_difference": -0.106, "mean_absolute_difference_as_percent_of_the_mean_size": 4.9, "mean_absolute_difference_in_changes_between_members_as_percent_of_their_mean_size": 70.4}, "one-shot HSE06 against r²SCAN+rVV10": {"on_each_member's_sign": {"agree": 2, "disagree": 0}, "on_each_pair's_order": {"agree": 1, "disagree": 0}, "mean_difference": 0.25, "mean_absolute_difference_as_percent_of_the_mean_size": 11.5, "mean_absolute_difference_in_changes_between_members_as_percent_of_their_mean_size": 63.0}}}]}